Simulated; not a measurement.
{"formula": "Hg3(BO3)2", "space_group": "R-3c", "property": "spin–orbit splittings at the band edges", "method": {"name": "r²SCAN with spin–orbit coupling", "program": "dft", "known_error": "In our tests on 11 semiconductors with no atom heavier than tellurium, r²SCAN's split-off energies were typically 5% under the measured ones (in Carrier and Wei, arXiv:cond-mat/0403409), while its gaps are usually too narrow, and its spin splittings have had only one test against measurement (Sakano et al., arXiv:1205.3005)."}, "notes": ["The bands, and so the gap, were made self-consistent with spin–orbit coupling, with no atom moved.", "The crystal has an inversion, which with time reversal keeps every level twofold, so no band's spins are split.", "Coordinates of k are in the reciprocal axes of the conventional cell.", "The remaining notes are on the crystal's structure and ground state.", "The gap in r²SCAN+rVV10 is typically 20 to 30% too narrow, by our tests."], "caution": "The crystal's structure or ground state is in some doubt; see the notes after the results.", "structure": {"cell": {"a": 8.983, "c": 12.519}, "sites": [["Hg", "18e", 0.358, 0, 0.25], ["B", "12c", 0, 0, 0.1149], ["O", "36f", 0.0768, 0.1761, 0.3855]], "relaxed_in": "r²SCAN+rVV10", "starting_structure": "a measured one from the Crystallography Open Database"}, "values": {"r²SCAN_gap_without_the_coupling_eV": 2.95, "r²SCAN_gap_with_the_coupling_eV": 2.97, "valence_top_at": "near k = (0.02, 0.31, 0.61)", "conduction_bottom_at": "Γ", "valence_spin_splitting_meV": 0, "valence_spin_splitting_coefficient_α_eV_Å": 0, "conduction_spin_splitting_meV": 0, "conduction_spin_splitting_coefficient_α_eV_Å": 0}, "ground_state": {"method": "r²SCAN+rVV10", "program": "dft", "energy_above_hull_meV_per_atom": 0, "magnetic_order": "none"}, "notes_on_the_results": {"notes": ["Without the coupling, neither edge is a threefold level that lies clear of the other bands, so no split-off energy is given.", "The remaining notes are on the crystal's structure and ground state.", "Learned potentials relaxed some other structures of this formula and put them higher, and DFT didn't calculate them, so one may still be lower."]}, "run_times": {"this_property": ["r²SCAN single point, 2 runs (22 atoms): 8 s (32 k-points) and 16 s (175 k-points) on 4 vCPUs (AMD EPYC).", "r²SCAN single point with band energies (22 atoms, 32 k-points, bands at 44 k-points): 8 s on 16 vCPUs (AMD EPYC).", "r²SCAN single point with band energies, 2 runs (22 atoms, 32 k-points): 9 s (bands at 15 k-points) and 14 s (bands at 18 k-points) on 4 vCPUs (AMD EPYC).", "r²SCAN+SOC single point with band energies (22 atoms, 32 k-points, with a search for the band edges over many further k-points): 17 s on 16 vCPUs (AMD EPYC).", "Together these used 9.8 vCPU-minutes."]}}